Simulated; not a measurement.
{"formula": "HfSb", "space_group": "P6_3/mmc", "property": "optical response and colour of a metal", "method": {"name": "r²SCAN", "program": "dft", "known_error": "In our tests on 21 metals, its reflectance near 633 nm missed the measured one by 4 percentage points in the median, but by 19 to 28 in copper, TiN and AuAl₂, and in an earlier test by 38 in VN."}, "notes": ["The spectrum is that of independent particles, without local fields or spin–orbit coupling. The free electrons' damping isn't calculated, but taken as 0.1 eV. The transitions between bands are smeared by 0.1 eV, and their lifetimes, which would smooth peaks and dips, are left out.", "A reflectance is a flat surface's at normal incidence, and the colour is that of its mirror reflection in daylight. They and ε are means over polarisations. The film is free-standing and has that mean ε, and the sunlight is AM1.5G. The sphere is far smaller than the wavelength, and a value for a range is a mean over photon energy. The dip is the lowest clear local minimum from 390 to 750 nm, and its place is only rough.", "The lowest plasmon is taken as the first energy at which ε₁ rises through zero with an ε₂ under 2, or under 5 if that zero is sharp. The strongest peak of energy loss can lie far higher. Over 8 eV ε₁ often grazes zero, so the plasmon can be many eV wide, and another zero could have counted. Its energy hasn't been tested against measurement."], "structure": {"cell": {"a": 4.193, "c": 6.524}, "sites": [["Hf", "2a", 0, 0, 0], ["Sb", "2c", "1/3", "2/3", 0.25]], "relaxed_in": "r²SCAN", "starting_structure": "a calculated one from the Alexandria database"}, "values": {"unscreened_plasma_energy_of_free_electrons_eV": 3.54, "least_unscreened_plasma_energy_over_polarisations_eV": 2.62, "polarisation_of_plasmon_and_onset": "along c", "lowest_plasmon_eV": 17.41, "interband_onset_eV": null, "reflectance_percent": {"450 nm": 44, "550 nm": 41, "633 nm": 41, "650 nm": 41}, "permittivity_at_633_nm": {"ε1": 5.3, "ε2": 13}, "dip_in_reflectance": {"wavelength_nm": 570, "reflectance_percent": 40}, "interband_ε2": {"0.5 eV": 33, "0.75 eV": 28, "1 eV": 22, "1.25 eV": 20, "1.5 eV": 16, "2 eV": 12, "3 eV": 14, "5 eV": 9.5}, "colour_CIELAB": {"L*": 70, "a*": 1, "b*": -3, "C*": 4}, "sunlight_absorbed_by_an_opaque_piece_percent": 52, "daylight_through_a_10_nm_film_percent": 33, "width_of_hyperbolic_range_eV": 0.0, "absorption_of_a_small_sphere_in_water_um2_per_um3": {"400 to 700 nm": 14, "700 to 1350 nm": 7.4}, "mean_interband_ε2_from_800_to_2500_nm": 23}, "ground_state": {"method": "r²SCAN", "program": "dft", "energy_above_hull_meV_per_atom": 31, "magnetic_order": "none"}, "notes_on_the_results": {"notes": ["The free electrons' plasma energy is 3.54 eV (2.6 across c and 4.9 along c). The plasmon is given for light polarised along c, where the crystal conducts best. That polarisation's ε₁ first rises through zero at 1.49 eV, but with an ε₂ of 16 that is too damped to count as a plasmon. The lowest zero that is sharp, or has little loss, is the plasmon at 17.41 eV.", "Up to 8 eV, the mean ε₂ of the transitions between bands has local peaks of 15 at 2.8 eV and 12 at 6.3 eV. For light polarised along c, the ε₂ of the transitions between bands is already over 1 at 0.3 eV, the lowest energy that is looked at, so no onset is given. A clear window, in which it stays under 1 just above the plasmon, is looked for only where the plasmon lies under 5 eV.", "The absorption of a small sphere of it in water has no strong, clear peak between 0.5 and 5 eV, but rises to 51 μm² per μm³ by 5 eV. The sphere's plasmon needs ε₁ near −3.5 and a small ε₂.", "From 3.46 eV to 4.57 eV, ε₁ is negative for one polarisation and positive for another, and that is the widest of several such stretches. But to count as hyperbolic it has to be larger in size than ε₂ in both, and no such range is 0.05 eV wide. Within that stretch it comes nearest at 4.28 eV, where ε is 3.4 + 14i across c and −2.4 + 10i along c.", "The remaining notes are on the crystal's structure and ground state.", "The crystal lies 31 meV per atom above another structure of this formula, one from the Materials Project in space group Cmcm."]}, "run_times": {"this_property": ["r²SCAN single point with independent-particle optics (4 atoms, 847 k-points, 82 bands, k·p interpolation between the k-points): 70 s on 4 vCPUs (Intel Xeon)."]}}